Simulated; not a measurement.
{"material": "amorphous Al₀.₅Ga₀.₅O₁.₀₉N₀.₂₇ on 4H-SiC", "family": "amorphous insulators on GaN and silicon carbide", "design": {"channel": "4H-SiC", "host": "Al", "guest": "Ga", "share": 0.5, "nitrogen": 0.2}, "what": "one cell of amorphous Al₀.₅Ga₀.₅O₁.₀₉N₀.₂₇", "formula": "Al27Ga27N14O60", "method": "Quenched from the melt with the learned potential PET-MAD, which also gave the vibrations, and relaxed with its cell in r²SCAN (our DFT code). The gap with vibrations is from one snapshot, so its difference from the gap at rest is noisy. A gap is at Γ. It passes over one filled level for every 20 anions, and up to as many empty ones that are spread over fewer than ten atoms. The optical permittivity is from r²SCAN in VASP.", "check_against_measurements": {"summary": "Barriers for holes were compared with 18 photoemission values from three groups, mostly of simple oxides on GaN. A change of insulator within one group's values was 0.63 eV off, against 1.03 eV for predicting no change, but among the metal oxides alone it was hardly better than predicting no change. Barriers for electrons failed the same check (1.6 eV off, no better than no change), and oxynitrides, the interface's own dipole and the other properties are unchecked.", "properties": {"barrier for holes": {"bar": "missed, with an error in a change of 0.63 eV, where 0.5 was allowed and predicting no change gives 1.03", "least_change_taken_as_resolved": "0.65 eV"}}, "failed": {"barrier for electrons": "an error in a change of 1.63 eV, against a bar of 0.50 and 1.60 for predicting no change"}}, "known_limit": "Against 12 measured cases on GaN and SiC, ten of this method's conduction edges were within about 0.8 eV, as often high as low. MgO's was about 3 eV too low, and that of an oxide of Al and Ti 1.5 eV too high. So a change in the barrier for electrons between insulators was no better than predicting none.", "caveats": ["By our own rule, a cell is partly crystallised if its cations' strongest Bragg peak is over half a perfect crystal's. Glassy ones have 0.15 to 0.4 of it, and some lie between.", "The hybrid's gaps of these glasses can miss those of real films by about 2 eV either way. Silica's is 9.9 eV against a measured 8.9 (Afanas'ev and Stesmans, 2000), and MgO's barriers on GaN are 2.3 eV for holes and 0.1 for electrons, against a measured 1.2 and 2.8 (Supardan and colleagues, 2019)."], "quench_ps": 13.8, "partly_crystallised": false, "density_g_cm3": 3.745, "optical_permittivity_zz": 3.146, "gap_ev": {"r2scan": 2.775, "hse06": 3.799, "dielectric_dependent_pbe0": 5.153, "dielectric_dependent_pbe0_with_vibrations": 4.728}, "cations": {"Al": {"anions_around": 4.259, "median_bond_angstrom": 1.802}, "Ga": {"anions_around": 4.037, "median_bond_angstrom": 1.882}}, "largest_force_left_ev_angstrom": 0.023, "structure_from_learned_potential": {"lattice_angstrom": [[11.88, 0.0, 0.0], [0.0, 11.88, 0.0], [0.0, 0.0, 11.88]], "sites_fractional": [["O", 0.6052, 0.3026, 0.1992], ["O", 0.3263, 0.7155, 0.2587], ["Al", 0.4965, 0.1174, 0.9498], ["O", 0.7462, 0.6054, 0.2237], ["O", 0.4496, 0.08, 0.8123], ["Ga", 0.3669, 0.0307, 0.1863], ["O", 0.1153, 0.3898, 0.2651], ["O", 0.0814, 0.5717, 0.1078], ["O", 0.9025, 0.4999, 0.5137], ["Al", 0.2873, 0.8099, 0.1506], ["O", 0.5528, 0.5643, 0.1425], ["Al", 0.7015, 0.8897, 0.9432], ["O", 0.7616, 0.1962, 0.0611], ["Al", 0.1397, 0.613, 0.9849], ["O", 0.0701, 0.1473, 0.7825], ["Al", 0.8796, 0.8653, 0.7485], ["O", 0.6082, 0.2645, 0.716], ["Ga", 0.6133, 0.7162, 0.7458], ["Al", 0.8854, 0.8592, 0.1362], ["O", 0.0928, 0.1322, 0.5341], ["Al", 0.5065, 0.8805, 0.0239], ["Al", 0.0687, 0.2172, 0.9211], ["Al", 0.1759, 0.0108, 0.5055], ["Al", 0.8861, 0.3573, 0.5136], ["O", 0.4823, 0.6299, 0.38], ["N", 0.5344, 0.2618, 0.955], ["Al", 0.7743, 0.982, 0.3368], ["O", 0.1834, 0.5075, 0.8928], ["N", 0.7316, 0.4129, 0.0508], ["Ga", 0.1162, 0.9999, 0.7642], ["Al", 0.3148, 0.3468, 0.6027], ["N", 0.4223, 0.1227, 0.2934], ["O", 0.8805, 0.0164, 0.438], ["O", 0.9348, 0.727, 0.4637], ["O", 0.9549, 0.2958, 0.952], ["N", 0.5727, 0.4745, 0.5747], ["O", 0.7983, 0.9496, 0.058], ["O", 0.1073, 0.1188, 0.03], ["Ga", 0.6102, 0.5729, 0.4526], ["Al", 0.8575, 0.3179, 0.0553], ["Ga", 0.0678, 0.2368, 0.6545], ["Ga", 0.0123, 0.2755, 0.2577], ["N", 0.7146, 0.6941, 0.4438], ["Ga", 0.6206, 0.8142, 0.431], ["O", 0.6161, 0.8618, 0.8055], ["Ga", 0.6902, 0.494, 0.6843], ["Al", 0.7694, 0.2586, 0.6861], ["N", 0.389, 0.3955, 0.75], ["O", 0.7909, 0.8772, 0.6297], ["O", 0.3416, 0.4627, 0.2624], ["O", 0.4695, 0.8476, 0.4308], ["O", 0.1576, 0.5319, 0.423], ["O", 0.6233, 0.7862, 0.0295], ["O", 0.4263, 0.8639, 0.8985], ["Al", 0.7128, 0.062, 0.0943], ["Ga", 0.0912, 0.0288, 0.1584], ["O", 0.6943, 0.0708, 0.245], ["O", 0.3333, 0.5012, 0.5743], ["O", 0.3922, 0.8886, 0.6631], ["O", 0.7589, 0.6114, 0.9409], ["Ga", 0.9884, 0.1241, 0.4156], ["N", 0.5554, 0.0172, 0.6262], ["Ga", 0.2492, 0.3882, 0.8274], ["O", 0.2275, 0.9495, 0.1795], ["Ga", 0.8229, 0.7164, 0.5851], ["Al", 0.0183, 0.497, 0.2094], ["Ga", 0.4403, 0.9658, 0.5332], ["N", 0.5973, 0.0081, 0.0], ["Ga", 0.6635, 0.4622, 0.2058], ["Ga", 0.4302, 0.5763, 0.2354], ["N", 0.0303, 0.7053, 0.9078], ["Al", 0.2228, 0.589, 0.5426], ["O", 0.6726, 0.9558, 0.4401], ["O", 0.8152, 0.8222, 0.8745], ["O", 0.3176, 0.0446, 0.4773], ["O", 0.0922, 0.608, 0.6056], ["N", 0.1976, 0.9502, 0.8941], ["N", 0.2263, 0.7241, 0.7657], ["O", 0.5406, 0.2391, 0.4313], ["Ga", 0.2663, 0.8066, 0.6449], ["O", 0.9439, 0.2758, 0.4044], ["Al", 0.6387, 0.2902, 0.0555], ["Al", 0.488, 0.9374, 0.769], ["Al", 0.8344, 0.6805, 0.3243], ["Ga", 0.7109, 0.0077, 0.5989], ["O", 0.9831, 0.9419, 0.8183], ["N", 0.8522, 0.8491, 0.2868], ["O", 0.784, 0.1119, 0.6791], ["Al", 0.4503, 0.5221, 0.6716], ["Ga", 0.0587, 0.8662, 0.9415], ["O", 0.6507, 0.4473, 0.3642], ["Al", 0.3833, 0.1917, 0.4346], ["O", 0.9495, 0.7523, 0.6874], ["O", 0.9273, 0.2883, 0.6387], ["Al", 0.3782, 0.7336, 0.3968], ["O", 0.7796, 0.3931, 0.7698], ["O", 0.0212, 0.901, 0.0917], ["O", 0.5914, 0.4885, 0.8216], ["Al", 0.2342, 0.4214, 0.3489], ["Ga", 0.6984, 0.66, 0.0853], ["O", 0.1682, 0.9367, 0.6329], ["Al", 0.8774, 0.7001, 0.9379], ["O", 0.7455, 0.3148, 0.5418], ["N", 0.7383, 0.6422, 0.695], ["Ga", 0.5657, 0.1812, 0.2849], ["O", 0.3746, 0.0899, 0.0373], ["O", 0.4779, 0.6638, 0.7035], ["Ga", 0.7244, 0.466, 0.9037], ["O", 0.2164, 0.2521, 0.9068], ["Ga", 0.5066, 0.1574, 0.6785], ["Ga", 0.9636, 0.8725, 0.405], ["Ga", 0.0749, 0.6819, 0.7468], ["O", 0.2869, 0.3137, 0.4434], ["Al", 0.0119, 0.583, 0.4643], ["O", 0.9581, 0.587, 0.3136], ["O", 0.9251, 0.3749, 0.1754], ["Ga", 0.2826, 0.8092, 0.8852], ["Al", 0.6176, 0.3545, 0.4809], ["O", 0.8549, 0.7295, 0.0809], ["O", 0.3931, 0.2168, 0.5911], ["O", 0.1826, 0.3373, 0.6749], ["Ga", 0.5177, 0.3467, 0.8279], ["O", 0.1017, 0.9305, 0.4086], ["N", 0.0273, 0.122, 0.2621], ["O", 0.4209, 0.8817, 0.141], ["O", 0.2432, 0.7367, 0.0258], ["O", 0.2805, 0.7259, 0.5078], ["Ga", 0.2458, 0.0947, 0.9561]]}, "structure_after_r2scan": {"lattice_angstrom": [[12.05, 0.263, -0.112], [0.263, 11.643, -0.23], [-0.112, -0.23, 11.916]], "sites_fractional": [["O", 0.6013, 0.3032, 0.1987], ["O", 0.3264, 0.7177, 0.261], ["Al", 0.4921, 0.1217, 0.9537], ["O", 0.7431, 0.6116, 0.2165], ["O", 0.4496, 0.0851, 0.8136], ["Ga", 0.3685, 0.0309, 0.1826], ["O", 0.1126, 0.3839, 0.2624], ["O", 0.0884, 0.571, 0.11], ["O", 0.9007, 0.5162, 0.5201], ["Al", 0.295, 0.809, 0.1499], ["O", 0.5346, 0.5549, 0.1519], ["Al", 0.703, 0.8891, 0.944], ["O", 0.7601, 0.1973, 0.0616], ["Al", 0.1451, 0.6147, 0.9901], ["O", 0.0662, 0.1504, 0.7826], ["Al", 0.8799, 0.8552, 0.7476], ["O", 0.6113, 0.2648, 0.7181], ["Ga", 0.6046, 0.7147, 0.7437], ["Al", 0.8926, 0.8603, 0.1367], ["O", 0.0921, 0.135, 0.5303], ["Al", 0.5121, 0.8752, 0.0226], ["Al", 0.0656, 0.224, 0.9226], ["Al", 0.176, 0.0085, 0.5017], ["Al", 0.8828, 0.3692, 0.5186], ["O", 0.4758, 0.621, 0.3876], ["N", 0.53, 0.2675, 0.9566], ["Al", 0.7742, 0.985, 0.3382], ["O", 0.1807, 0.5095, 0.8875], ["N", 0.7247, 0.4186, 0.0522], ["Ga", 0.114, 0.9981, 0.7628], ["Al", 0.3123, 0.3436, 0.6019], ["N", 0.4247, 0.1206, 0.2933], ["O", 0.8807, 0.0223, 0.4376], ["O", 0.9361, 0.7321, 0.4701], ["O", 0.9456, 0.2989, 0.9514], ["N", 0.5638, 0.4741, 0.5737], ["O", 0.7972, 0.9473, 0.0617], ["O", 0.1076, 0.1277, 0.033], ["Ga", 0.6088, 0.5756, 0.4588], ["Al", 0.8517, 0.319, 0.0572], ["Ga", 0.0683, 0.2382, 0.6551], ["Ga", 0.0042, 0.2791, 0.2602], ["N", 0.7161, 0.6902, 0.4404], ["Ga", 0.6249, 0.8176, 0.4326], ["O", 0.6158, 0.8619, 0.8083], ["Ga", 0.6788, 0.4872, 0.686], ["Al", 0.772, 0.2585, 0.6829], ["N", 0.3883, 0.3965, 0.7499], ["O", 0.7957, 0.8695, 0.6282], ["O", 0.3342, 0.4518, 0.2671], ["O", 0.4738, 0.8463, 0.4348], ["O", 0.1543, 0.5344, 0.4176], ["O", 0.6337, 0.7797, 0.0238], ["O", 0.4278, 0.8631, 0.8982], ["Al", 0.7111, 0.0647, 0.0975], ["Ga", 0.0927, 0.0336, 0.1566], ["O", 0.6937, 0.0744, 0.2469], ["O", 0.3275, 0.4977, 0.5734], ["O", 0.3914, 0.8933, 0.6653], ["O", 0.7846, 0.6026, 0.9314], ["Ga", 0.9849, 0.1284, 0.4146], ["N", 0.5577, 0.0105, 0.6307], ["Ga", 0.2514, 0.3847, 0.8257], ["O", 0.2318, 0.9535, 0.1755], ["Ga", 0.8248, 0.694, 0.5853], ["Al", 0.0213, 0.4984, 0.2058], ["Ga", 0.4381, 0.9674, 0.5389], ["N", 0.595, 0.0085, 0.0049], ["Ga", 0.6551, 0.4715, 0.2086], ["Ga", 0.4198, 0.5641, 0.2432], ["N", 0.0421, 0.7087, 0.9096], ["Al", 0.2234, 0.5939, 0.5352], ["O", 0.6762, 0.9595, 0.4397], ["O", 0.8192, 0.8243, 0.8751], ["O", 0.315, 0.0404, 0.473], ["O", 0.0971, 0.6123, 0.6011], ["N", 0.1962, 0.951, 0.8944], ["N", 0.2295, 0.7245, 0.7626], ["O", 0.541, 0.24, 0.4306], ["Ga", 0.2712, 0.8077, 0.6478], ["O", 0.939, 0.2861, 0.4054], ["Al", 0.6348, 0.2959, 0.0567], ["Al", 0.4874, 0.9384, 0.7721], ["Al", 0.8311, 0.6823, 0.3231], ["Ga", 0.7112, 0.0023, 0.6007], ["O", 0.9865, 0.9344, 0.8085], ["N", 0.8538, 0.8474, 0.2856], ["O", 0.7887, 0.1105, 0.6724], ["Al", 0.4421, 0.5225, 0.6694], ["Ga", 0.0627, 0.8705, 0.9396], ["O", 0.6563, 0.4476, 0.366], ["Al", 0.3838, 0.1875, 0.4333], ["O", 0.9363, 0.7193, 0.7067], ["O", 0.9287, 0.2941, 0.6375], ["Al", 0.3801, 0.7365, 0.3989], ["O", 0.7789, 0.3903, 0.7699], ["O", 0.0219, 0.9064, 0.0892], ["O", 0.5921, 0.4924, 0.8271], ["Al", 0.2288, 0.414, 0.3481], ["Ga", 0.7298, 0.6608, 0.0738], ["O", 0.17, 0.9388, 0.63], ["Al", 0.8921, 0.6992, 0.9277], ["O", 0.7461, 0.3242, 0.5447], ["N", 0.7219, 0.6369, 0.6814], ["Ga", 0.5618, 0.1842, 0.2825], ["O", 0.3726, 0.0938, 0.0378], ["O", 0.4684, 0.6654, 0.7094], ["Ga", 0.7269, 0.4623, 0.9034], ["O", 0.2122, 0.2539, 0.9073], ["Ga", 0.51, 0.1586, 0.6825], ["Ga", 0.9629, 0.8729, 0.4073], ["Ga", 0.0834, 0.6755, 0.7497], ["O", 0.281, 0.3079, 0.4444], ["Al", 0.0124, 0.5884, 0.4634], ["O", 0.9553, 0.5867, 0.3131], ["O", 0.9231, 0.382, 0.173], ["Ga", 0.2872, 0.806, 0.8864], ["Al", 0.6173, 0.3555, 0.4773], ["O", 0.8719, 0.7267, 0.0748], ["O", 0.3976, 0.2126, 0.5885], ["O", 0.1849, 0.3326, 0.6764], ["Ga", 0.5178, 0.352, 0.8308], ["O", 0.0998, 0.9263, 0.4058], ["N", 0.0186, 0.1225, 0.2615], ["O", 0.4255, 0.8767, 0.1371], ["O", 0.2505, 0.7333, 0.0251], ["O", 0.2824, 0.7289, 0.5063], ["Ga", 0.2433, 0.097, 0.9579]]}, "run_times": ["r²SCAN and HSE06 on the channel's crystal in our DFT code (8 atoms): 8 s on 16 vCPUs (Intel Xeon).", "melt, quench and vibrations of the glass with PET-MAD, 6 runs (128 atoms): 2,276 to 3,330 s each on 4 vCPUs (AMD EPYC).", "r²SCAN relaxation of the glass in our DFT code, 6 runs (128 atoms): 139 to 602 s each on 16 vCPUs (AMD EPYC, Intel Xeon).", "levels of the glass in our DFT code, once with HSE06 and twice with dielectric-dependent PBE0, 6 runs (128 atoms): 248 to 465 s each on 16 vCPUs (AMD EPYC, Intel Xeon).", "melt and quench of the insulator on the channel with PET-MAD, 10 runs (297 atoms): 1,464 to 3,398 s each on 16 vCPUs (AMD EPYC).", "r²SCAN relaxation of the stack in our DFT code, 10 runs (393 atoms): 139 to 322 s each on 16 vCPUs (AMD EPYC, Intel Xeon)."]}